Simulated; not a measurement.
{"material": "amorphous SiO₂/largely crystalline HfO₂ with an oxide layer of 75% Ga and 25% Be", "family": "dipole layers between amorphous silica and largely crystalline hafnia", "design": {"dopant": "Be", "codopant": "Ga", "share": 75}, "added_cations_1e14_per_cm2": {"Be": 1.81, "Ga": 5.44}, "method": "Learned potentials made this structure. NEP89 quenched the two films, and PET-MAD relaxed them, and then, with every mass set to 25 u, melted the middle of the stack at 5000 K, held it at 3200 K for 4.5 ps, cooled it to 1400 K in 9 ps and then to 100 K, and relaxed it. r²SCAN at 500 eV (PAW, Γ point, dipole correction) then relaxed it for up to 12 steps, towards 0.12 eV/Å. Atoms tagged 0 stayed where the potentials put them, and those tagged 2 moved as one body. The undoped stacks' and crystalline oxides' values were calculated beforehand in the DFT code, with the same PAW files. A threshold shift is the vacuum step of a blank, which is the same stack with a layer of HfO₂, less this stack's.", "check_against_measurements": "This method missed its check: for six elements, differences between mean shifts were 0.32 V off, where 0.25 was allowed and predicting no change gives 0.44. That supports a large change's direction, and not its size. The other quantities are unchecked. No measured shift was compared for Be. No measured shift was compared for Ga.", "limits": "There is no silicon channel, gate metal or fixed charge, and the layer was put at the interface by hand. The potentials have no explicit long-range electrostatics. PET-MAD's energies favour large dipoles more than r²SCAN's do, so it probably exaggerates differences between layers. The slab's free faces can set its gap. The melt's height is fixed by an assumed volume for each oxide, which the added thickness mostly repeats.", "note": "This is one small glass. Its step scatters from glass to glass by 0.6 to 1.2 V, depending on the layer, so only the mean of many is a prediction. A state's shares are as the DFT code divides it among the atoms, and another division would give other shares.", "zero_of_the_shifts": "The blank only adds HfO₂ to HfO₂, which should shift nothing, yet its vacuum step lies 0.26 ± 0.05 V from that of the stack with no layer, for an unknown cause. So the zero of these shifts is unsure by about that much, and those from the blank were mostly more negative than the measured ones.", "threshold_shift_of_all_cells_V": {"mean": 0.163, "standard_error": 0.08, "cells": 128, "mean_from_the_stack_with_no_layer": 0.428}, "r2SCAN": {"vacuum_step_hafnia_less_silica_eV": -2.009, "slab_gap_eV": 3.616, "highest_filled_state_shares": {"Si": 0.0, "O": 0.94, "Hf": 0.04, "Ga": 0.02, "Be": 0.0}, "lowest_empty_state_shares": {"Si": 0.01, "O": 0.52, "Hf": 0.24, "Ga": 0.22, "Be": 0.01}, "threshold_shift_V": -0.133, "largest_force_left_eV_per_angstrom": 0.066, "dopants": {"Be": {"effective_coordination_number": 3.67, "oxygen_bond_angstrom": 1.611, "share_of_its_oxygens_on_Si": 0.29, "share_of_its_oxygens_on_Hf": 0.71}, "Ga": {"effective_coordination_number": 3.74, "oxygen_bond_angstrom": 1.842, "share_of_its_oxygens_on_Si": 0.24, "share_of_its_oxygens_on_Hf": 0.76}}, "Si_O_Si_bridges": 42, "oxygens_on_one_Si": 12, "O_O_bonds": 0}, "structure_from_the_learned_potentials": {"cell_angstrom": [10.5, 10.5, 29.0], "elements": "Si Si O O O Si O Si Si O O Si O O Si O O O O O O Si O O Si Si Si Si O O O Si O O O O Si O Si O O O O O Si O O O Si O O Si O Si O O Si O O O Si O Si O O O O O Si O Si O Hf O Hf O O O O O O O O O Hf Hf Hf Hf O O O O O O O Hf Hf Hf O O O O O Hf Hf O O O O Hf O Hf O O O Hf O Hf Hf O Hf O O Hf O O O O Hf Hf Hf O Hf O O O O O Hf O Hf O O O Ga O O Ga Ga Be Ga O O O O O O Be O O O Ga Ga", "tags": "1101001110111000010010110100001001100010000000110111110001011111001110111111111111212121212221121122212222212222121221221212122121211121211112221111111111111111111", "positions_angstrom": [[5.996, 3.968, 15.149], [5.68, 7.504, 9.724], [6.332, 1.3, 5.43], [0.947, 5.941, 12.523], [5.314, 8.679, 8.637], [4.929, 1.329, 6.283], [7.032, 5.199, 14.77], [8.648, 4.113, 10.737], [1.367, 0.238, 12.428], [9.841, 3.925, 7.157], [7.808, 4.939, 11.89], [8.132, 1.303, 12.105], [1.412, 3.576, 11.605], [1.359, 10.039, 5.676], [8.41, 9.022, 7.624], [3.289, 8.158, 5.856], [5.456, 6.79, 6.653], [5.165, 3.528, 13.86], [3.045, 9.826, 7.869], [9.927, 9.384, 7.195], [4.475, 6.553, 10.248], [8.284, 3.799, 7.618], [4.806, 1.926, 11.893], [9.16, 0.36, 12.937], [10.483, 0.13, 6.321], [9.628, 9.285, 12.849], [7.74, 1.018, 6.204], [6.879, 6.454, 7.347], [4.402, 2.863, 6.363], [0.426, 1.409, 7.191], [2.861, 1.953, 10.115], [3.821, 6.833, 6.636], [3.861, 0.31, 5.593], [9.667, 5.914, 14.573], [6.582, 9.778, 16.138], [8.003, 7.577, 7.019], [0.567, 2.962, 7.583], [3.082, 6.84, 8.114], [1.345, 2.397, 10.499], [7.867, 2.301, 7.19], [8.279, 9.181, 9.216], [9.19, 0.723, 5.45], [6.716, 6.516, 8.966], [3.444, 5.372, 6.009], [4.472, 10.071, 8.642], [1.948, 3.514, 7.008], [7.044, 1.84, 13.168], [4.52, 10.453, 10.172], [2.856, 9.693, 6.239], [7.033, 1.361, 17.878], [8.793, 2.594, 11.355], [3.398, 5.8, 9.29], [6.382, 8.294, 10.93], [7.741, 9.027, 16.925], [8.104, 3.951, 9.21], [0.556, 2.949, 9.201], [3.469, 4.04, 6.959], [8.752, 8.552, 11.715], [7.447, 10.14, 6.986], [5.948, 6.735, 17.982], [5.438, 1.992, 13.369], [4.826, 0.989, 14.47], [0.974, 5.099, 11.19], [9.994, 4.99, 10.554], [3.98, 4.497, 8.464], [5.157, 0.792, 7.817], [2.037, 5.565, 10.076], [7.424, 0.29, 11.044], [3.781, 1.024, 11.081], [7.414, 4.981, 6.922], [7.692, 9.225, 10.707], [9.458, 8.506, 14.21], [5.966, 3.622, 18.149], [0.674, 9.288, 12.365], [7.751, 0.519, 19.452], [1.17, 6.244, 16.048], [9.312, 7.977, 20.0], [7.966, 7.425, 16.557], [5.83, 2.384, 19.894], [9.26, 9.482, 16.608], [5.319, 4.727, 16.409], [9.619, 0.453, 18.829], [2.385, 9.557, 23.562], [5.789, 7.782, 20.06], [2.383, 2.873, 22.036], [0.657, 1.667, 19.388], [5.882, 8.122, 22.042], [7.517, 6.978, 19.362], [4.133, 6.718, 21.556], [7.107, 4.956, 19.405], [9.385, 9.553, 23.567], [7.633, 9.24, 21.749], [2.382, 1.497, 23.509], [4.304, 4.684, 18.833], [9.579, 5.847, 18.686], [4.135, 0.207, 23.134], [2.567, 9.292, 18.085], [1.172, 5.135, 14.349], [2.384, 6.747, 23.512], [0.634, 9.24, 21.746], [0.636, 6.719, 21.555], [7.485, 9.203, 18.56], [0.633, 3.99, 21.744], [5.883, 2.874, 22.036], [7.634, 0.206, 23.135], [2.381, 4.305, 23.563], [7.632, 6.72, 21.556], [3.45, 7.5, 17.517], [4.132, 1.469, 21.552], [7.634, 5.457, 23.135], [0.636, 1.468, 21.551], [9.384, 2.872, 22.036], [9.453, 2.847, 19.898], [5.885, 4.301, 23.566], [0.943, 3.303, 14.867], [4.133, 5.457, 23.137], [7.635, 1.468, 21.552], [3.163, 7.229, 15.502], [0.634, 5.456, 23.134], [9.384, 6.744, 23.509], [10.216, 7.659, 15.816], [4.134, 3.991, 21.748], [2.156, 0.318, 19.364], [9.384, 8.123, 22.04], [4.361, 2.243, 17.66], [4.137, 9.243, 21.745], [9.384, 1.492, 23.505], [1.066, 3.074, 17.885], [2.385, 8.123, 22.039], [4.063, 1.321, 19.456], [0.634, 0.207, 23.132], [4.57, 10.198, 18.501], [4.191, 6.701, 19.232], [9.268, 1.657, 16.428], [5.883, 9.551, 23.57], [2.527, 8.101, 19.852], [9.384, 4.303, 23.564], [2.47, 2.747, 19.932], [5.2, 0.659, 16.41], [2.934, 0.107, 12.091], [0.551, 7.042, 19.362], [5.885, 1.491, 23.504], [7.634, 3.991, 21.746], [5.881, 6.742, 23.511], [0.431, 2.365, 16.229], [1.571, 8.542, 15.134], [3.062, 5.641, 14.417], [1.877, 10.349, 15.283], [8.801, 4.244, 18.905], [7.892, 2.294, 16.729], [8.316, 5.492, 13.497], [6.504, 2.558, 15.853], [3.41, 10.09, 16.274], [0.776, 8.283, 17.8], [0.967, 0.546, 16.81], [7.949, 3.712, 17.402], [0.685, 1.13, 11.246], [9.857, 0.313, 17.069], [5.066, 7.464, 15.177], [2.036, 5.694, 19.2], [1.304, 0.832, 13.929], [2.517, 4.085, 18.616], [6.236, 6.546, 16.167]]}, "structure_after_r2SCAN": {"cell_angstrom": [10.5, 10.5, 29.0], "elements": "Si Si O O O Si O Si Si O O Si O O Si O O O O O O Si O O Si Si Si Si O O O Si O O O O Si O Si O O O O O Si O O O Si O O Si O Si O O Si O O O Si O Si O O O O O Si O Si O Hf O Hf O O O O O O O O O Hf Hf Hf Hf O O O O O O O Hf Hf Hf O O O O O Hf Hf O O O O Hf O Hf O O O Hf O Hf Hf O Hf O O Hf O O O O Hf Hf Hf O Hf O O O O O Hf O Hf O O O Ga O O Ga Ga Be Ga O O O O O O Be O O O Ga Ga", "tags": "1101001110111000010010110100001001100010000000110111110001011111001110111111111111212121212221121122212222212222121221221212122121211121211112221111111111111111111", "positions_angstrom": [[5.99, 4.281, 15.169], [5.694, 7.514, 9.729], [6.332, 1.3, 5.43], [0.866, 5.903, 12.554], [5.314, 8.679, 8.637], [4.929, 1.329, 6.283], [7.023, 5.498, 14.768], [8.652, 4.178, 10.738], [1.343, 0.33, 12.466], [9.841, 3.925, 7.157], [7.899, 5.059, 11.928], [8.046, 1.397, 12.118], [1.408, 3.554, 11.598], [1.359, 10.039, 5.676], [8.41, 9.022, 7.624], [3.289, 8.158, 5.856], [5.456, 6.79, 6.653], [5.191, 3.787, 13.864], [3.045, 9.826, 7.869], [9.927, 9.384, 7.195], [4.491, 6.563, 10.248], [8.284, 3.799, 7.618], [4.664, 2.014, 11.977], [9.073, 0.502, 13.004], [10.483, 0.13, 6.321], [9.54, 9.435, 12.956], [7.74, 1.018, 6.204], [6.879, 6.454, 7.347], [4.402, 2.863, 6.363], [0.426, 1.409, 7.191], [2.838, 1.924, 10.106], [3.821, 6.833, 6.636], [3.861, 0.31, 5.593], [9.67, 6.142, 14.681], [6.49, 10.174, 16.264], [8.003, 7.577, 7.019], [0.567, 2.962, 7.583], [3.082, 6.84, 8.114], [1.33, 2.382, 10.487], [7.867, 2.301, 7.19], [8.279, 9.181, 9.216], [9.19, 0.723, 5.45], [6.716, 6.516, 8.966], [3.444, 5.372, 6.009], [4.472, 10.071, 8.642], [1.948, 3.514, 7.008], [6.936, 1.944, 13.154], [4.532, 10.488, 10.18], [2.856, 9.693, 6.239], [6.971, 1.753, 18.031], [8.742, 2.67, 11.385], [3.409, 5.806, 9.299], [6.408, 8.312, 10.929], [7.663, 9.421, 17.023], [8.104, 3.951, 9.21], [0.556, 2.949, 9.201], [3.469, 4.04, 6.959], [8.753, 8.676, 11.772], [7.447, 10.14, 6.986], [5.824, 7.078, 18.123], [5.357, 2.215, 13.417], [4.723, 1.322, 14.6], [0.98, 5.077, 11.205], [10.026, 4.997, 10.511], [3.98, 4.497, 8.464], [5.157, 0.792, 7.817], [2.073, 5.578, 10.134], [7.406, 0.345, 11.045], [3.758, 1.032, 11.102], [7.414, 4.981, 6.922], [7.697, 9.279, 10.712], [9.3, 8.695, 14.335], [5.829, 4.136, 18.302], [0.615, 9.403, 12.584], [7.674, 0.902, 19.576], [1.148, 6.632, 16.17], [9.18, 8.432, 20.156], [7.875, 7.8, 16.72], [5.686, 2.898, 20.038], [9.171, 9.899, 16.688], [5.294, 5.077, 16.421], [9.537, 0.884, 18.947], [2.26, 10.015, 23.717], [5.67, 8.239, 20.196], [2.258, 3.331, 22.192], [0.531, 2.123, 19.566], [5.758, 8.58, 22.197], [7.385, 7.42, 19.507], [4.009, 7.176, 21.711], [7.018, 5.4, 19.58], [9.26, 10.011, 23.722], [7.508, 9.698, 21.905], [2.258, 1.955, 23.664], [4.142, 5.164, 18.903], [9.502, 6.278, 18.836], [4.011, 0.666, 23.289], [2.411, 9.768, 18.18], [1.178, 5.456, 14.469], [2.259, 7.205, 23.667], [0.509, 9.698, 21.902], [0.512, 7.178, 21.71], [7.407, 9.605, 18.661], [0.508, 4.448, 21.899], [5.759, 3.332, 22.192], [7.51, 0.664, 23.29], [2.256, 4.763, 23.718], [7.507, 7.178, 21.711], [3.33, 7.976, 17.66], [4.008, 1.927, 21.708], [7.509, 5.915, 23.29], [0.511, 1.926, 21.706], [9.259, 3.331, 22.191], [9.326, 3.291, 20.056], [5.76, 4.76, 23.721], [1.177, 3.638, 15.116], [4.008, 5.915, 23.292], [7.51, 1.927, 21.707], [3.076, 7.682, 15.616], [0.51, 5.914, 23.289], [9.259, 7.202, 23.664], [10.156, 8.002, 15.965], [4.009, 4.449, 21.904], [2.036, 0.8, 19.462], [9.259, 8.581, 22.196], [4.318, 2.681, 17.786], [4.012, 9.701, 21.9], [9.259, 1.951, 23.66], [0.926, 3.536, 18.077], [2.26, 8.581, 22.194], [3.961, 1.786, 19.583], [0.51, 0.666, 23.288], [4.457, 10.654, 18.658], [4.041, 7.18, 19.365], [9.206, 2.12, 16.567], [5.758, 10.009, 23.726], [2.39, 8.592, 19.997], [9.26, 4.761, 23.719], [2.355, 3.213, 20.092], [5.136, 1.077, 16.54], [2.892, 0.094, 12.089], [0.427, 7.513, 19.528], [5.76, 1.949, 23.659], [7.51, 4.449, 21.902], [5.756, 7.2, 23.667], [0.387, 2.799, 16.413], [1.45, 8.98, 15.308], [3.004, 6.153, 14.453], [1.815, 10.797, 15.354], [8.692, 4.683, 19.033], [7.798, 2.713, 16.873], [8.365, 5.701, 13.527], [6.487, 2.881, 15.902], [3.317, 10.524, 16.401], [0.645, 8.701, 17.936], [0.882, 0.951, 16.889], [7.807, 4.138, 17.553], [0.644, 1.119, 11.223], [9.775, 0.735, 17.153], [4.994, 7.873, 15.366], [1.929, 6.172, 19.412], [1.316, 1.122, 13.876], [2.359, 4.562, 18.793], [6.153, 6.893, 16.295]]}, "run_times": ["melt and quench of 2 cells with the learned potential PET-MAD, 64 runs (163 atoms): 2,956 to 6,486 s each on 4 vCPUs (AMD EPYC).", "r²SCAN relaxation, 128 runs (163 atoms): 114 to 1,093 s each on 16 vCPUs (AMD EPYC, Intel Xeon).", "HSE06 single point, 4 runs (163 atoms): 380 to 1,127 s each on 16 vCPUs (AMD EPYC, Intel Xeon)."]}